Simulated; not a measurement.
{"formula": "Ba2Cu3O4Cl2", "space_group": "I4/mmm", "property": "magnetic ground state among collinear orders", "method": {"name": "r²SCAN", "program": "dft", "known_error": "On oxides and halides that come out as metals without a U in our tests, it told rightly whether a magnet has a net moment or is an antiferromagnet in 25 of 44, and gave moments to 32 of 38 that have no magnetic order. Its competing phases and elements may have used one too. Put on one zero, their energies agreed within 0.13 meV per atom in nine of ten, but about one magnetic run in fifty ended in another state."}, "notes": ["The moments are spins alone, and a site's is that within a sphere whose radius is about 0.4 of its atom's shortest bond.", "A label such as Cu1 counts that element's sites, in the structure's order.", "The polarisation is averaged over about 0.1 eV.", "Without a U, r²SCAN can turn an insulating oxide or halide with moments into a metal.", "r²SCAN can give a metal moments that are too large, or that the real one lacks, and can choose the wrong order."], "caution": "Some of these results are doubtful; see the notes after them.", "structure": {"cell": {"a": 5.495, "c": 14.151}, "sites": [["Ba", "4e", 0, 0, 0.3623], ["Cu", "2a", 0, 0, 0], ["Cu", "4c", 0, 0.5, 0], ["O", "8h", 0.2475, 0.2475, 0], ["Cl", "4d", 0, 0.5, 0.25]], "relaxed_in": "r²SCAN", "starting_structure": "a measured one from the Crystallography Open Database"}, "values": {"magnetic_order": "ferrimagnetic", "kind_of_order_is_decided_in_this_method": false, "net_moment_μB_per_formula_unit": 0.96, "magnetisation_T": 0.052, "site_moments_μB": {"Cu1": 0.63, "Cu2": [0.5, -0.5], "O": 0.08}, "spin_polarisation_at_fermi_level_percent": 51, "list_of_orders": [{"order": "the ground state's order (spins opposed in half of the Cu1–Cu2 pairs at 2.75 Å, all of the Cu2–Cu2 pairs at 3.88 Å, none of the Cu1–Cu1 pairs at 5.49 Å and all of the Cu2–Cu2 pairs at 7.11 Å)", "energy_meV_per_magnetic_atom": -45}, {"order": "spins opposed in half of the Cu1–Cu2 pairs at 2.75 Å, all of the Cu2–Cu2 pairs at 3.88 Å, none of the Cu1–Cu1 pairs at 5.49 Å and none of the Cu2–Cu2 pairs at 7.11 Å", "energy_meV_per_magnetic_atom": -44}, {"order": "spins opposed in all of the Cu1–Cu1 pairs at 5.49 Å (0.6 μB on only 1/3 of the Cu)", "energy_meV_per_magnetic_atom": -2.2}, {"order": "parallel spins (0.5 μB on only 1/3 of the Cu)", "energy_meV_per_magnetic_atom": 0}]}, "measured": ["The measured magnetic order is antiferromagnetic, at 5 K, by neutron diffraction, on a powder (Babkevich et al., arXiv:1704.04287, 2017).", "The measured ordered moment of its Cu atoms is 0.61 μB, the larger of two copper sites' nearly equal moments, at 5 K, by neutron diffraction, on a powder (Babkevich et al., arXiv:1704.04287, 2017).", "A real order can be non-collinear, or repeat over a longer distance than any of the few arrangements that are calculated.", "An ordered moment that is measured by neutrons includes the orbital part, and in an antiferromagnet is lowered by zero-point fluctuations of the spins, while a calculated one is the spin within a sphere."], "ground_state": {"method": "r²SCAN", "program": "dft", "energy_above_hull_meV_per_atom": 2}, "notes_on_the_results": {"notes": ["By their coarse meshes of k-points, the list's energies can be several meV off.", "The magnetic order is undecided, since the lowest states are too close to rank with confidence. One of them has opposed spins and no net moment, and the values are for another. Spins are opposed in half of the Cu1–Cu2 pairs at 2.75 Å and in all of the Cu2–Cu2 pairs at 3.89 Å. The pairs that O bridges at over 140° are Cu–O–Cu at 3.89 Å (179°), all opposed.", "This is the lowest state found from 13 collinear starts. The list's distances and energies, per Cu, are from rougher runs with fewer k-points, on the structure relaxed from parallel spins. With the two compared states relaxed and with the full k-points, this state lies 44 meV per Cu below parallel spins. The list leaves out further states, from 0.0 up.", "The minority spin has a gap of 0.57 eV, with the Fermi level within 0.05 eV of its upper edge."]}}